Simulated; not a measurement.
{"property": "binding energies and charge levels of a defect pair", "host": "β-Si₃N₄", "formula": "Si3N4", "space_group": "P6_3/m", "defect": "an interstitial O next to an interstitial O", "symbol": "O_i–O_i", "method": "The defects' values and the gaps are calculated by DFT, and not measured. The main ones are the hybrid HSE06's, with PBE0's and r²SCAN's beside them where those were obtained. The program is the DFT code, a plane-wave PAW code, at 420 eV, with one mean-value k-point in each supercell. In every functional the cell is held at r²SCAN's lattice, and the host's sites and the distances between them are r²SCAN's. At each charge r²SCAN relaxed many starts in the small cell (sites, bonds made or broken, spins and random moves), and the best of those in the main cell. HSE06 then relaxed the best few at the charges that might be stable, with further starts where a carrier might settle on one atom. PBE0, whose gap is wider, relaxed HSE06's lowest states again. Charged cells have Kumagai and Oba's correction (Phys. Rev. B 89, 195205), by our own code, with the static permittivity. Band edges are the perfect crystal's in the same functional, a hybrid's from a coarse mesh plus r²SCAN's change to a fine one, and they aren't shifted to the measured gap. As a check of the size, r²SCAN's lowest structures were relaxed again in the large cell. There is no spin–orbit coupling, dispersion term or vibrational energy. Each run's spin is collinear and fixed. Open shells with no net spin were tried only on dangling bonds in a covalent crystal, or where some moments had turned over by themselves. Holes on separate anions were mostly tried only with parallel spins, so their net spin is undecided.", "known_error": "Against 60 measured levels of pairs, most of them in Si and none a deep one in an oxide, this method's HSE06 missed by 0.09 eV on average and by at most 0.42, so close levels or spins may be in the wrong order, and 14 of the 60 came out metastable or at or beyond a band's edge. Against 18 measured binding energies HSE06 missed by 0.21 eV on average and by at most 0.74, nearly always binding too strongly. Other functionals' values weren't checked against measurements. Levels in wide-gap oxides and nitrides are probably less sure, since they move with the share of exact exchange. The large cell moved about 95% of r²SCAN's levels and bindings by 0.09 eV or less, though it tends to move a layered host's further. Searching 61 defects again, with three times the random moves, found a lower state in HSE06 for 5 of them, by 0.2 to 0.5 eV, and at 7 of 183 stable charges.", "definitions": "The two parts are nearest neighbours of their kinds of site, and an interstitial lies beside its partner or on an atom beside it. A binding energy is the separate parts' energy less the pair's, so it's positive where they attract. At a fixed charge the parts share it in the cheapest way that their counted states allow, which may leave a hole (h⁺) or an electron (e⁻) to the crystal. At a given Fermi level each has its own stable charge, and electrons come and go at that level. A neutral defect is the lowest of its neutral state and its charged ones with their carriers given to the crystal, at the band's edge or self-trapped. Each charge has the lowest sites, shape and spin that were found for it, so a level may join states on unlike sites. Levels are thermodynamic. Stable charges, structures and unlabelled values are HSE06's. A level at or just beyond an edge is of a localised state, and may lie inside the real gap, above all where HSE06's is too narrow. Another functional's values are for the same charges, from its own valence band, and may lie outside its own gap. They're left out where no such state was obtained in it, or its lowest isn't counted. A state isn't counted if a carrier has over 30% of its weight spread on the far half of the atoms, so shallow, hydrogen-like levels are missing, and such a donor or acceptor shows as charged across the gap. Nor is one in which the host breaks down at an extreme charge, by joining its anions with more holes than the parts bring or by further atoms leaving their sites, though most that have a milder charge's shape do count, as do most pairs with v_O at +2. Such states weren't searched in full. A state's energy is its cell's less the perfect cell's, with its electrons exchanged at the valence band's top and no reservoir for its atoms. Its nearest atoms are in Å from its middle. An atom's moment is the spin in its share of the cell, which can be a neighbour's dangling bond's. A small v is a vacancy.", "notes_with_values_in_HSE06_unless_they_name_another_method": ["Some of these results are doubtful; see the notes after them."], "band_gap_eV": {"HSE06": 5.78, "PBE0": 6.54, "r2SCAN": 4.99}, "binding_energies": {"at_fixed_charge": [{"reaction": "O_i(0) + O_i(0) → O_i–O_i(0)", "binding_eV": {"HSE06": 1.26, "PBE0": 1.26, "r2SCAN": 1.34, "r2SCAN_in_the_large_cell": 1.31}}, {"reaction": "O_i(-1) + O_i(0) → O_i–O_i(-1)", "binding_eV": {"HSE06": 1.83, "PBE0": 1.83, "r2SCAN": 1.73, "r2SCAN_in_the_large_cell": 1.72}}, {"reaction": "O_i(-2) + O_i(0) → O_i–O_i(-2)", "binding_eV": {"HSE06": 1.75, "PBE0": 1.74, "r2SCAN": 1.57, "r2SCAN_in_the_large_cell": 1.52}}, {"reaction": "O_i(-2) + O_i(-2) → O_i–O_i(-4)", "binding_eV": {"HSE06": -1.28, "PBE0": -1.29, "r2SCAN": -1.34, "r2SCAN_in_the_large_cell": -1.15}}], "by_fermi_level_in_HSE06": [{"fermi_level": "the valence band's top", "reaction": "O_i(+1) + O_i(+1) + 2 e⁻ → O_i–O_i(0)", "doubt": "Undecided, since in HSE06 it would move by +0.7 eV with the rearranged states that aren't counted.", "binding_eV": {"HSE06": 1.11}}, {"fermi_level": "mid-gap", "reaction": "O_i(-2) + O_i(-2) → O_i–O_i(-2) + 2 e⁻", "binding_eV": {"HSE06": 0.92}}, {"fermi_level": "the conduction band's bottom", "reaction": "O_i(-2) + O_i(-2) → O_i–O_i(-4)", "binding_eV": {"HSE06": -1.28}}], "between_neutral_defects_in_HSE06": {"binding_eV": {"HSE06": 1.26}, "with_their_carriers_in_the_crystal": []}}, "stable_charges_in_HSE06": [0, -1, -2, -4], "charge_transition_levels": [{"transition": "(0/-1)", "above_valence_band_eV": {"HSE06": 1.97, "PBE0": 2.35, "r2SCAN": 1.34, "r2SCAN_in_the_large_cell": 1.32}, "below_conduction_band_in_HSE06_eV": 3.81}, {"transition": "(-1/-2)", "above_valence_band_eV": {"HSE06": 2.5, "PBE0": 2.89, "r2SCAN": 1.98, "r2SCAN_in_the_large_cell": 1.99}, "below_conduction_band_in_HSE06_eV": 3.28}, {"transition": "(-2/-4)", "above_valence_band_eV": {"HSE06": 3.99, "PBE0": 4.37, "r2SCAN": 3.23, "r2SCAN_in_the_large_cell": 3.09}, "below_conduction_band_in_HSE06_eV": 1.78}], "levels_of_metastable_charges_between": [{"transition": "(-2/-3)", "above_valence_band_eV": {"HSE06": 5.09, "r2SCAN": 4.09}, "below_conduction_band_in_HSE06_eV": 0.68}, {"transition": "(-3/-4)", "above_valence_band_eV": {"HSE06": 2.89, "r2SCAN": 2.37}, "below_conduction_band_in_HSE06_eV": 2.88}], "parts_alone": {"O_i": {"stable_charges_in_HSE06": [1, 0, -2], "charge_transition_levels": [{"transition": "(+1/0)", "above_valence_band_eV": {"HSE06": 0.08, "PBE0": 0.46, "r2SCAN": -0.55, "r2SCAN_in_the_large_cell": -0.53}, "below_conduction_band_in_HSE06_eV": 5.7}, {"transition": "(0/-2)", "above_valence_band_eV": {"HSE06": 2.48, "PBE0": 2.86, "r2SCAN": 1.78, "r2SCAN_in_the_large_cell": 1.76}, "below_conduction_band_in_HSE06_eV": 3.3}], "levels_of_metastable_charges_between": [{"transition": "(0/-1)", "above_valence_band_eV": {"HSE06": 2.54, "PBE0": 2.92, "r2SCAN": 1.73, "r2SCAN_in_the_large_cell": 1.73}, "below_conduction_band_in_HSE06_eV": 3.24}, {"transition": "(-1/-2)", "above_valence_band_eV": {"HSE06": 2.41, "PBE0": 2.8, "r2SCAN": 1.82, "r2SCAN_in_the_large_cell": 1.79}, "below_conduction_band_in_HSE06_eV": 3.36}]}}, "states": [{"method": "HSE06", "charge": 2, "stable_for_fermi_levels_eV": null, "net_spin_μB": 0, "structure": "One O lies between the sites, with 1 N at 1.50 Å and 1 Si at 1.66 Å. One O lies 0.84 Å from a 3-fold site of N, with 1 N at 1.22 Å and 1 Si at 1.85 Å. Those two atoms are 3.19 Å apart. Of the host's other atoms, these have drawn apart: Si–N from 1.73 to 2.91 Å.", "energy_eV": {"HSE06": -1125.959}, "of_which_Kumagai_Oba_correction_eV": 1.043}, {"method": "HSE06", "charge": 1, "stable_for_fermi_levels_eV": null, "net_spin_μB": 1, "structure": "One O lies between the sites, with 1 N at 1.27 Å. One O lies 0.83 Å from a 3-fold site of N, with 1 N at 1.35 Å and 1 Si at 1.70 Å. Those two atoms are 2.22 Å apart. Of the host's other atoms, these have drawn apart: Si–N from 1.73 to 2.60 Å. Its largest moments, in μB, are 0.54 on O, 0.16 on N and 0.10 on O.", "energy_eV": {"HSE06": -1126.864}, "of_which_Kumagai_Oba_correction_eV": 0.322}, {"method": "HSE06", "charge": 0, "stable_for_fermi_levels_eV": [0.0, 1.97], "net_spin_μB": 0, "structure": "One N lies 0.85 Å from a 4-fold site of Si, with 1 N at 1.23 Å and 1 Si at 1.73 Å. One O lies 0.81 Å from a 3-fold site of N, with 2 Si at 1.60 to 1.70 Å. One O lies between the sites, with 2 Si at 1.58 to 1.82 Å. Of the host's other atoms, these have drawn apart: Si–N from 1.73 to 2.75 Å.", "energy_eV": {"HSE06": -1127.019}, "of_which_Kumagai_Oba_correction_eV": 0, "nearest_atoms": ["N -0.28 -1.20 -0.89", "O 0.58 -0.29 1.01", "O -0.30 1.49 -0.12", "N -0.77 -2.33 -1.00", "Si -0.80 0.42 -1.16", "Si -0.64 -0.53 2.02", "Si 1.39 1.09 0.42", "N 0.05 0.39 -2.64", "N 1.80 2.05 -1.09", "N 2.88 0.03 0.36", "Si 0.70 -3.41 -1.03"], "next_state_found": {"method": "HSE06", "higher_by_eV": {"HSE06": 0.22}, "net_spin_μB": 2, "structure": "One N lies 0.92 Å from a 4-fold site of Si, with 1 N at 1.26 Å and 1 Si at 1.75 Å. One O lies 0.90 Å from a 3-fold site of N, with 2 Si at 1.62 to 1.69 Å. One O lies between the sites, with 2 Si at 1.57 to 1.81 Å. Of the host's other atoms, these have drawn apart: Si–N from 1.73 to 2.82 Å. Its largest moments, in μB, are 1.13 on N and 0.44 on N."}}, {"method": "HSE06", "charge": -1, "stable_for_fermi_levels_eV": [1.97, 2.5], "net_spin_μB": 1, "structure": "One N lies between the sites, with 1 N at 1.36 Å and 2 Si at 1.71 to 2.14 Å. One O lies 0.99 Å from a 3-fold site of N, with 2 Si at 1.64 to 1.69 Å. One O lies between the sites, with 2 Si at 1.59 to 1.79 Å. Of the host's other atoms, these have drawn apart: Si–N from 1.73 to 2.70 Å. Its largest moments, in μB, are 0.68 on N.", "energy_eV": {"HSE06": -1125.052}, "of_which_Kumagai_Oba_correction_eV": 0.095, "nearest_atoms": ["N -0.73 -1.14 -0.50", "O 0.88 -0.30 0.82", "O -0.15 1.44 -0.33", "N -0.83 -2.34 -1.11", "Si -0.64 0.34 -1.36", "Si -0.56 -0.59 1.57", "Si 1.54 1.10 0.17", "N 3.04 0.06 0.09", "N 1.91 2.06 -1.35", "N -2.33 0.39 -1.40", "Si 2.78 -1.64 0.19", "N 0.16 0.03 3.12"], "next_state_found": {"method": "HSE06", "higher_by_eV": {"HSE06": 0.17}, "net_spin_μB": 1, "structure": "One N lies between the sites, with 1 N at 1.32 Å and 1 Si at 1.68 Å. One O lies between the sites, with 2 Si at 1.60 to 1.67 Å. One O lies between the sites, with 2 Si at 1.59 to 1.77 Å. A 3-fold site of N is empty, 1.70 Å from the N, 1.06 Å from the O and 1.48 Å from the O. Of the host's other atoms, these have drawn apart: Si–N from 1.73 to 2.66 Å. Its largest moments, in μB, are 0.52 on N and 0.27 on N."}}, {"method": "HSE06", "charge": -2, "stable_for_fermi_levels_eV": [2.5, 3.99], "net_spin_μB": 0, "structure": "One N lies between the sites, with 1 N at 1.43 Å and 2 Si at 1.67 to 1.90 Å. One O lies between the sites, with 3 Si at 1.67 to 1.99 Å. One O lies between the sites, with 2 Si at 1.60 to 1.75 Å. A 3-fold site of N is empty, 1.41 Å from the N, 1.30 Å from the O and 1.49 Å from the O. Of the host's other atoms, these have drawn apart: Si–N from 1.73 to 2.55 Å.", "energy_eV": {"HSE06": -1122.553}, "of_which_Kumagai_Oba_correction_eV": 0.592, "nearest_atoms": ["N -0.59 -1.19 -0.50", "O 0.82 -0.11 1.03", "O -0.27 1.33 -0.51", "N -0.97 -2.37 -1.22", "Si -0.79 0.16 -1.46", "Si -0.70 -0.71 1.33", "Si 1.39 1.10 -0.01", "Si 1.31 0.86 2.70", "N -0.12 -0.06 3.01", "N 1.55 2.07 1.44", "N 2.85 -0.02 -0.13", "N 1.75 2.02 -1.55"], "next_state_found": {"method": "HSE06", "higher_by_eV": {"HSE06": 0.19}, "net_spin_μB": 0, "structure": "One O lies between the sites, with 1 N at 1.38 Å and 1 Si at 1.83 Å. One O lies between the sites, with 3 Si at 1.75 to 1.86 Å and 2 N at 2.08 to 2.22 Å. Those two atoms are 3.41 Å apart."}}, {"method": "HSE06", "charge": -3, "stable_for_fermi_levels_eV": null, "net_spin_μB": 1, "structure": "One Si lies between the sites, with 2 O at 1.60 to 1.62 Å and 2 N at 1.74 to 1.76 Å. One O lies between the sites, with 2 Si at 1.60 to 1.92 Å. One O lies between the sites, with 2 Si at 1.62 to 1.82 Å. A 4-fold site of Si is empty, 1.77 Å from the Si, 3.32 Å from the O and 2.35 Å from the O. Its largest moments, in μB, are 0.67 on N and 0.21 on O.", "energy_eV": {"HSE06": -1117.462}, "of_which_Kumagai_Oba_correction_eV": 1.481}, {"method": "HSE06", "charge": -4, "stable_for_fermi_levels_eV": [3.99, 5.78], "net_spin_μB": 0, "structure": "One Si lies between the sites, with 2 O at 1.60 to 1.61 Å and 2 N at 1.74 to 1.77 Å. One O lies between the sites, with 2 Si at 1.60 to 1.86 Å. One O lies between the sites, with 2 Si at 1.61 to 1.78 Å. A 4-fold site of Si is empty, 1.82 Å from the Si, 3.36 Å from the O and 2.43 Å from the O. Of the host's other atoms, these have drawn together: N–Si from 3.11 to 1.81 Å. Of the host's other atoms, these have drawn apart: Si–N from 1.73 to 2.32 Å.", "energy_eV": {"HSE06": -1114.571}, "of_which_Kumagai_Oba_correction_eV": 2.738, "nearest_atoms": ["Si 0.07 0.08 0.24", "O 1.29 -0.43 1.16", "O 0.17 -0.50 -1.25", "N 0.09 1.80 -0.05", "N -1.30 -0.23 1.31", "Si -1.13 -1.68 -1.57", "Si 2.94 -1.28 1.27", "N -3.00 1.99 -0.15", "N -2.14 -0.32 -1.88", "N 1.98 -2.75 1.32", "Si -3.73 -1.16 -1.65"], "next_state_found": {"method": "HSE06", "higher_by_eV": {"HSE06": 0.14}, "net_spin_μB": 0, "structure": "One O lies between the sites, with 2 Si at 1.61 to 1.88 Å. One Si lies between the sites, with 1 O at 1.61 Å and 3 N at 1.70 to 1.77 Å. One O lies between the sites, with 3 Si at 1.79 to 1.81 Å and 2 N at 2.21 to 2.23 Å. A 4-fold site of Si is empty, 2.93 Å from the O, 1.32 Å from the Si and 2.67 Å from the O."}}, {"method": "HSE06", "charge": -5, "stable_for_fermi_levels_eV": null, "net_spin_μB": 1, "structure": "One Si lies between the sites, with 1 O at 1.64 Å and 3 N at 1.72 to 1.79 Å. One O lies between the sites, with 2 Si at 1.76 to 1.78 Å and 1 N at 2.27 Å. One O lies between the sites, with 2 Si at 1.64 to 1.79 Å. A 4-fold site of Si is empty, 1.16 Å from the Si, 3.09 Å from the O and 2.79 Å from the O. Of the host's other atoms, these have drawn together: Si–Si from 2.91 to 2.42 Å and Si–N from 3.11 to 1.87 Å. Its largest moments, in μB, are 0.28 on Si, 0.23 on Si and 0.12 on N.", "energy_eV": {"HSE06": -1107.673}, "of_which_Kumagai_Oba_correction_eV": 4.189}], "search": {"charges_tried": [-6, -5, -4, -3, -2, -1, 0, 1, 2], "r2SCAN_relaxations_in_the_small_cell": 668, "r2SCAN_relaxations_in_the_main_cell": 77, "HSE06_relaxations": 41}, "host_crystal": {"lattice": "relaxed in r²SCAN", "primitive_cell_Å": ["0.0000 0.0000 -2.9056", "3.8027 -6.5865 0.0000", "-7.6055 0.0000 0.0000"], "atoms_Å": ["Si -4.0126 -3.9121 -2.1792", "Si 0.2099 -2.6744 -0.7264", "Si 1.3817 -5.4311 -0.7264", "Si -5.1844 -1.1554 -2.1792", "Si -2.2112 -1.5190 -2.1792", "Si -1.5916 -5.0676 -0.7264", "N -3.8027 -2.1955 -2.1792", "N 0.0000 -4.3910 -0.7264", "N -2.4278 -4.6168 -2.1792", "N -1.3750 -1.9697 -0.7264", "N -4.8211 -4.4109 -0.7264", "N 1.0184 -2.1756 -2.1792", "N 1.4094 -6.3806 -2.1792", "N -5.2121 -0.2059 -0.7264"], "static_permittivity_in_r2SCAN_xx_yy_zz": [7.7, 7.7, 7.7], "supercells": {"small": {"atoms": 84, "nearest_image_Å": 9.6}, "main": {"atoms": 168, "nearest_image_Å": 13.2, "matrix": [[0, 2, 1], [0, 1, -1], [-4, -1, 0]], "k_point": [0.105, -0.188, -0.292]}, "large": {"atoms": 336, "nearest_image_Å": 16.3}}}, "notes_on_the_results": {"notes_with_values_in_HSE06_unless_they_name_another_method": ["O_i–O_i(-4) moves, in r²SCAN, by -0.27 eV in the large cell, so its energy isn't converged with the size.", "O_i–O_i(-4) has a charge correction of 2.7 eV, so its energy is less sure.", "O_i–O_i(-4) fits a point charge poorly, so its correction may be off by 0.2 eV, by a rough estimate.", "In r²SCAN, at some Fermi levels, the atoms of O_i–O_i are lower as another defect of charge +1, which isn't counted. There: One N lies between the sites, with 2 O at 1.16 to 2.54 Å, 6 N at 2.33 to 2.92 Å and 4 Si at 2.45 to 2.96 Å. One O lies between the sites, with 1 N at 1.16 Å. One O lies on a 3-fold site of N, with 3 Si at 1.79 to 1.86 Å. Its largest moments, in μB, are 0.57 on N and 0.31 on O.", "O_i–O_i(+1) has a state in which atoms of the host have joined or left their sites to take the further holes, which isn't counted. It would lie under the less positive charges for a Fermi level below 0.65 eV.", "O_i(-2) has more of the host's atoms off their sites than at 0, so its further carriers may be held by the rearranged host as much as by the defect."]}, "run_times": ["search of many r²SCAN relaxations, four at a time, in the small cell, 12 runs (85 to 86 atoms): 816 to 2,832 s each on 16 vCPUs (AMD EPYC, Intel Xeon).", "r²SCAN relaxation, in the main cell, 78 runs: 39 to 206 s each on 8 vCPUs (AMD EPYC, Intel Xeon).", "HSE06 band edges, in the primitive cell (14 atoms): 13 s on 32 vCPUs (AMD EPYC).", "r²SCAN band edges, in the primitive cell, 2 runs (14 atoms): 4 to 16 s each on 32 vCPUs (AMD EPYC).", "HSE06 relaxation, in the main cell, 41 runs: 5 to 19 s each on one H100.", "HSE06 relaxation, in the main cell: 251 s on 16 vCPUs (AMD EPYC).", "r²SCAN relaxation, in the large cell: 35 s on 32 vCPUs (AMD EPYC).", "r²SCAN relaxation, in the large cell, 5 runs: 5 to 9 s each on one H100.", "PBE0 relaxation, in the main cell, 6 runs: 5 to 7 s each on one H100.", "PBE0 band edges, in the primitive cell (14 atoms): 11 s on 32 vCPUs (AMD EPYC)."]}